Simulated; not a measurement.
{"fragment": "H", "formula": "H", "covered_by": "CH2CHCH2*, 4 in the cell, or 2.5 a nm²", "face": "IrSi(011)", "about": "Part of a network of reactions for the thermal atomic layer deposition of IrSi on itself. The slab was cut from the crystal at rev-vdW-DF2's lattice (a = 5.556, b = 3.295, c = 6.265 Å), and is 7.4 Å thick, with its lowest 50% of atoms held and Si outermost. In rev-vdW-DF2 it had the lowest surface energy, by only 1 to 3%, of 38 endings of 9 low-index faces that aren't polar, each in its smallest cell, at chemical potentials midway between those of the film's equilibria with its two neighbouring solids. In rev-vdW-DF2's tests of this slab with Cl, CO and an adatom, a finer k-mesh than the energies' moved an energy of adsorption by up to 0.03 eV (1.6%), and more held layers by 0.07 eV (4.1%), where the percentages are of those energies' mean size.", "method": "Plane-wave PAW DFT in our DFT code. rev-vdW-DF2 made the structures and vibrations, from starts that learned potentials proposed, and r²SCAN+rVV10, optB88-vdW and RPBE are single points on those structures. optB88-vdW is close kin to rev-vdW-DF2, so their agreement shows little. RPBE has no dispersion, so it binds large fragments too weakly, to the slab and to each other. A star marks what is adsorbed. Energies are electronic, with no zero-point energy unless they say so. PET-MAD ran with D3 dispersion. The slab is Ir48Si48, with its lowest 48 atoms held, in a cell of 1.57 nm² by 22.5 Å, with a dipole correction. Its k-mesh is 2×2 shifted for structures and 2×2 shifted for energies, which are extrapolated from a Gaussian smearing of 0.2 eV. Each energy had a search for lower electronic states. rev-vdW-DF2's also tested for a magnet, and the other methods have spin only where it found one. In a bond or a structure the slab's atoms are marked (s) and the layer's (l), and z is from the slab's highest atom under the layer alone. Atoms count as bonded within 1.22 times the sum of their covalent radii plus 0.1 Å, and hollows of different stacking aren't told apart. Wavenumbers are with the slab held still, so by the reduced mass the stretch of a bond to one of its atoms is too low, by up to about half where that atom is much the lighter. The layer is held still too, so the stretch of a heavy atom's bond to one of its light atoms can be several times too low. The layer's copies are spectators, and whatever the equation names is added to them. Every structure has that same count, which stay whole on the slab but are arranged anew, and its energy is taken against the layer alone, as its own search arranged it, which needn't be the lowest way. What is added can squeeze the spectators into the rest of a small cell, which can cost more than on a wide face at this coverage. Only a metal atom that is added, bare or in a complex, may bond to spectators, and not if one of its ligands is their like. Any other bond to one counts as another species, and so as another step. Whether such a layer would form, or last at a process's temperature, isn't tested here.", "the_layer_alone_in_rev-vdW-DF2": {"copies_by_their_bonds": {"C to 1 Ir; C to 1 Si (×2)": 4}}, "known_errors": ["Against 9 binding energies of H, O and small molecules on Ru, Rh and Ir, derived from measurements, the mean absolute error was 0.33 eV (29% of the mean size) in rev-vdW-DF2, 0.49 (43%) in r²SCAN+rVV10, 0.33 (29%) in optB88-vdW and 0.29 (25%) in RPBE. In rev-vdW-DF2, all of them were too strong. RPBE's error is mostly that of NH₃ and two alkanes, which it binds too weakly or not at all. In rev-vdW-DF2, 7 differences between them of over 0.2 eV (0.61 on average) were 25% off, and 100% had the right sign. So rev-vdW-DF2 missed our pass mark (0.2 eV and 25%, with differences under 50% off and 85% right in sign). Trends between faces are barely tested. No measured case had a halogen, a precursor or a large ligand, or was on Mo or a compound.", "That check is of clean faces. Among spectators only two values were checked, water's binding among O on Ru and CO's barrier to burning among O on Rh (with 0.44 of a layer, against the measured 0.5), and the mean absolute error was 0.18 eV (20% of the mean size) in rev-vdW-DF2, 0.33 (37%) in r²SCAN+rVV10, 0.18 (21%) in optB88-vdW and 0.27 (30%) in RPBE. These are too few for a pass.", "A lower arrangement may exist. A fragment that is no step's reactant has seldom had such a start.", "Of 161 random states and tops on covered faces, a search twice as long from another seed found one lower by over 0.1 eV for 29 (18%), by 1.12 eV at most, and only a higher one for 25. It found one for 1 of the 2 that had none.", "In 14 random cases with no spin in the narrower cells, VASP's r²SCAN+rVV10 gave the saddles' heights over their two ends within 0.008 eV of this program's on average (1.0% of their mean size), and 0.04 eV at worst."], "search": "The learned potential PET-MAD relaxed 64 starts, and then 32 changes to the lowest. Some were set aside, as it bonded to a spectator (4 starts); a spectator broke up (4 starts). Another learned potential relaxed the lowest again. DFT relaxed 4 of the proposed structures.", "reaction": "0.5 H2(g) → H*", "its_energy_eV": {"covered": {"rev-vdW-DF2": -0.61, "r²SCAN+rVV10": -0.78, "optB88-vdW": -0.55, "RPBE": -0.46, "range": "0.32 eV, 53% of their mean size (0.23 eV without RPBE)", "signs": "agree"}, "clean": {"rev-vdW-DF2": -0.36, "r²SCAN+rVV10": -0.53, "optB88-vdW": -0.29, "RPBE": -0.23}}, "rise_from_the_clean_face_eV": {"rev-vdW-DF2": -0.25, "r²SCAN+rVV10": -0.25, "optB88-vdW": -0.26, "RPBE": -0.23, "range": "0.03 eV, 12% of their mean size (0.01 eV without RPBE)", "signs": "agree"}, "in_rev-vdW-DF2": {"bonded": "H to 1 Ir", "bonded_on_the_clean_face": "H to 1 Ir", "bonds_to_the_slab_Å": {"H1–Ir(s)": [1.6]}, "bader_charge_e": -0.09, "work_function_eV": {"the_layer_alone": 4.3, "with_it": 4.27}, "wavenumbers_cm-1": "491 525 2086", "to_the_nearest_spectators_Å": ["H1–H(l) 2.75", "H1–C(l) 3.41", "H1–C(l) 3.58"], "structure_Å": "H1 0.00 0.00 0.64; Ir(s) -0.34 0.16 -0.92; H(l) 2.42 0.26 1.93; C(l) -3.08 -1.01 1.70; C(l) -1.17 3.22 1.67"}, "run_times": ["a search for a fragment's layers with the learned potential PET-MAD (208 atoms): 10,047 s on 16 vCPUs (AMD EPYC).", "anneals by molecular dynamics, and relaxations with a learned potential, and not DFT (128 atoms): 137 s on one shared H100.", "relaxations with a learned potential, and not DFT, 2 runs (128 to 129 atoms): 1 to 2 s each on one shared H100.", "rev-vdW-DF2 relaxation of a slab in our DFT code, 8 runs (128 to 129 atoms): 91 to 215 s each on 16 vCPUs (AMD EPYC, Intel Xeon).", "rev-vdW-DF2 single point on a slab in our DFT code, with a search for lower electronic states, 4 runs (128 to 129 atoms): 30 to 431 s each on 16 vCPUs (AMD EPYC, Intel Xeon).", "a search for a fragment's poses with the learned potential PET-MAD (97 atoms): 49 s on 16 vCPUs (AMD EPYC).", "a search for a fragment's poses among spectators with the learned potential PET-MAD (129 atoms): 235 s on 16 vCPUs (AMD EPYC).", "r²SCAN+rVV10 single point on a slab in our DFT code, with a search for lower electronic states, 2 runs (128 to 129 atoms): 137 to 156 s each on 16 vCPUs (AMD EPYC).", "optB88-vdW single point on a slab in our DFT code, with a search for lower electronic states, 2 runs (128 to 129 atoms): 45 to 54 s each on 16 vCPUs (AMD EPYC).", "RPBE single point on a slab in our DFT code, with a search for lower electronic states, 2 runs (128 to 129 atoms): 27 to 71 s each on 16 vCPUs (AMD EPYC, Intel Xeon).", "rev-vdW-DF2 force constants of an adsorbate by finite differences in our DFT code (129 atoms): 103 s on 16 vCPUs (AMD EPYC)."]}